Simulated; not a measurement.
{"formula": "CsBeMnSe3", "space_group": "Cmcm", "property": "relaxed structure and formation energy", "method": {"name": "r²SCAN+rVV10", "program": "dft"}, "notes": ["A learned potential took the relaxation's first steps, and DFT finished it. No distortion of lower symmetry was looked for, except any that an order of spins or orbitals brings, so the crystal may be unstable against one.", "The hull is built from a list of measured and predicted phases of these elements, in the same method. Most of those were relaxed by a learned potential and then loosely by DFT, which in a few left the potential's cell as it was.", "In our tests the cohesive energies of 22 transition metals missed by 0.4 eV per atom on average, and a compound carries its elements' errors in proportion.", "The states at the Fermi level are averaged over about 0.1 eV.", "A label such as Se1 counts that element's sites, in the structure's order.", "Our list of phases has no other structure of this formula, so none was compared.", "Without a U, r²SCAN+rVV10 can turn an insulating sulfide or selenide with moments into a metal, as r²SCAN did GaV₄S₈ in our tests, though most such metals had no gap in HSE06 either.", "r²SCAN+rVV10 can give a metal moments that are too large, or that the real one lacks, and can choose the wrong order."], "caution": "Some of these results are doubtful; see the notes after them.", "values": {"formation_energy_eV_per_atom": -1.039, "energy_above_hull_meV_per_atom": 35, "cohesive_energy_eV_per_atom": 3.74, "band_gap_eV": 0.0, "states_at_fermi_level_per_eV_per_atom": 0.36, "unenhanced_sommerfeld_coefficient_mJ_per_K2_per_mol_of_atoms": 0.85, "density_g_per_cm3": 4.81, "volume_Å3_per_atom": 24.96, "magnetic_order": "ferromagnetic", "kind_of_order_is_decided_in_this_method": false, "net_moment_μB_per_formula_unit": 4.0, "dimensions_of_bonding": 3, "is_polar": false, "nearest_neighbours_Å": {"Be–Se": 2.23, "Mn–Se": 2.58, "Cs–Se": 3.55}, "neighbours": {"Cs": "8 Se (2 at 3.55, 4 at 3.65 and 2 at 3.75 Å) and 2 Cs at 3.75 Å", "Be": "4 Se (2 at 2.23 and 2 at 2.28 Å) [BeSe₄ tetrahedron, angles 106 to 121°]", "Mn": "6 Se (4 at 2.58 and 2 at 2.64 Å) [MnSe₆ octahedron]", "Se1": "2 Be at 2.28 Å (110° apart), 2 Mn at 2.64 Å and 2 Cs at 3.55 Å", "Se2": "1 Be at 2.23 Å, 2 Mn at 2.58 Å and 3 Cs (2 at 3.65 and 1 at 3.75 Å)"}, "shortest_distances_of_other_pairs_Å": {"Be–Mn": 3.21, "Be–Be": 3.75, "Mn–Mn": 3.75}, "lowest_mixture_of_other_formulas": [{"formula": "Cs2Mn3Se4", "space_group": "Ibam", "share_of_atoms": 0.5, "formation_energy_eV_per_atom": -1.233, "structure_is_from": "the Materials Project"}, {"formula": "BeSe", "space_group": "F-43m", "share_of_atoms": 0.333, "formation_energy_eV_per_atom": -0.943, "structure_is_from": "the Materials Project"}, {"formula": "Cs2Se5", "space_group": "P2_12_12_1", "share_of_atoms": 0.097, "formation_energy_eV_per_atom": -0.75, "structure_is_from": "the Materials Project"}, {"formula": "Cs2Se3", "space_group": "Cmc2_1", "share_of_atoms": 0.069, "formation_energy_eV_per_atom": -1.013, "structure_is_from": "the Materials Project"}], "energy_above_that_mixture_meV_per_atom": 35}, "structure": {"cell": {"a": 3.746, "b": 15.764, "c": 10.144}, "sites": [["Cs", "4c", 0, 0.2626, 0.25], ["Be", "4c", 0, 0.5367, 0.25], ["Mn", "4a", 0, 0, 0], ["Se", "4c", 0, 0.954, 0.25], ["Se", "8f", 0, 0.3936, 0.5588]], "relaxed_in": "r²SCAN+rVV10", "before_relaxation": {"source": "a calculated one from the Open Quantum Materials Database", "space_group": "Cmcm", "cell": {"a": 3.774, "b": 15.969, "c": 10.194}, "sites": [["Cs", "4c", 0, 0.2614, 0.25], ["Be", "4c", 0, 0.5337, 0.25], ["Mn", "4a", 0, 0, 0], ["Se", "4c", 0, 0.9521, 0.25], ["Se", "8f", 0, 0.3959, 0.5596]]}}, "notes_on_the_results": {"notes": ["Through its 4 Se, Be shares edges with 4 Mn, and corners with 2 Be (Be–Se–Be 110°). Through its 6 Se, Mn shares edges with 4 Be and 2 Mn, and corners with 2 Mn (Mn–Se–Mn 148°). That count leaves out Cs.", "The formation energy is relative to bcc Cs, hcp Be, antiferromagnetic δ-Mn (lower in r²SCAN+rVV10 than its usual form) and trigonal Se.", "The magnetic order is undecided, since the lowest states are too close to rank with confidence."], "on_the_method": {"known_error": "On compounds with a large volume per atom in our tests, it missed measured formation enthalpies by 0.06 eV per atom and volumes by 1.7% on average. Its competing phases and elements may have used any of our builds. Put on one zero, their energies agreed within 0.13 meV per atom in nine of ten, but about one magnetic run in fifty ended in another state."}}, "run_times": {"relaxation_and_ground_state": ["The learned potential PET-OMat, first guess at the structure, which DFT may not use (12 atoms): 11 s on 4 vCPUs (AMD EPYC).", "r²SCAN+rVV10 single point (12 atoms, 48 k-points, spin-polarised): 22 s on 4 vCPUs (Intel Xeon).", "r²SCAN+rVV10 single point, 19 runs (spin-polarised): from 9 s (12 atoms, 120 k-points, light settings) to 86 s (24 atoms, 160 k-points) on 16 vCPUs, summing to 9.3 min.", "r²SCAN+rVV10 relaxation, 3 runs (spin-polarised): from 19 s (12 atoms, 144 k-points, 5 steps) to 94 s (24 atoms, 72 k-points, 8 steps) on 16 vCPUs (Intel Xeon), summing to 2.6 min.", "r²SCAN+rVV10 single point with band energies, 2 runs (12 atoms, 320 k-points, spin-polarised): 24 s (bands at 8 k-points) and 66 s (bands at 181 k-points) on 16 vCPUs (Intel Xeon).", "Together these used 3.6 vCPU-hours."]}}